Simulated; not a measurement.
{"formula": "Sr2InBiAs", "space_group": "P2_1/m", "property": "band gap", "method": {"name": "HSE06, without phonons or spin–orbit coupling, but for the values that name the coupling", "program": "dft", "known_error": "In our tests HSE06 closed several narrow gaps, of up to 0.3 eV, and an optical one of 0.75 eV. A zero can also be false where the real crystal has a lower symmetry."}, "values": {"band_gap_eV": 0.0, "band_gap_with_spin_orbit_eV": 0.0}, "structure": {"cell": {"a": 8.59, "b": 4.633, "c": 8.814, "beta": 116.69}, "sites": [["Sr", "2e", 0.0462, 0.25, 0.34], ["Sr", "2e", 0.5788, 0.25, 0.7117], ["In", "2e", 0.608, 0.25, 0.0944], ["Bi", "2e", 0.1433, 0.25, 0.9849], ["As", "2e", 0.7138, 0.25, 0.4318]], "relaxed_in": "r²SCAN+rVV10", "starting_structure": "a calculated one from the Alexandria database"}, "ground_state": {"method": "r²SCAN+rVV10", "program": "dft", "energy_above_hull_meV_per_atom": 46, "band_gap_eV": 0.0, "band_gap_with_spin_orbit_eV": 0.0, "magnetic_order": "none"}, "notes_on_the_results": {"notes": ["When HSE06 is made self-consistent with spin–orbit coupling, there is still no gap."]}, "run_times": {"this_property": ["HSE06 single point with band energies (10 atoms, 48 k-points, bands at 8 k-points): 30 s on 16 vCPUs (AMD EPYC).", "r²SCAN+SOC single point with band energies (10 atoms, 96 k-points, with a search for the band edges over many further k-points): 31 s on 16 vCPUs (AMD EPYC).", "HSE06+SOC single point with band energies (10 atoms, 48 k-points, bands at 2 k-points): 1.8 min on 32 vCPUs (AMD EPYC).", "r²SCAN single point (10 atoms, 32 k-points): 12 s on 4 vCPUs (AMD EPYC).", "r²SCAN single point (10 atoms, 288 k-points): 16 s on 16 vCPUs (AMD EPYC).", "r²SCAN single point with band energies (10 atoms, 144 k-points, bands at 224 k-points): 18 s on 16 vCPUs (AMD EPYC).", "Together these used 84 vCPU-minutes."]}}